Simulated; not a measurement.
{"formula": "Fe2Mo3O12", "space_group": "Pbcn", "property": "relaxed structure and formation energy", "method": {"name": "r²SCAN+U (U = 2.5 eV on Fe and 2.7 eV on Mo)", "program": "dft", "known_error": "On oxides and halides with a U in our tests, it missed measured formation enthalpies by 0.03 eV per atom and volumes by 1% on average. Its competing phases and elements may have used any of our builds. Put on one zero, their energies agreed within 0.13 meV per atom in nine of ten, but about one magnetic run in fifty ended in another state."}, "notes": ["A learned potential took the relaxation's first steps, and DFT finished it. No distortion of lower symmetry was looked for, except any that an order of spins or orbitals brings, so the crystal may be unstable against one.", "The hull is built from a list of measured and predicted phases of these elements, in the same method. Most of those were relaxed by a learned potential and then loosely by DFT, which in a few left the potential's cell as it was.", "The energies of the metals with a U, and of O₂, F₂ and Cl₂, each have a shift that is fitted to measured formation enthalpies.", "A label such as Mo1 counts that element's sites, in the structure's order.", "The formation energy is relative to Fe's fitted energy, Mo's fitted energy and O₂'s fitted energy.", "Our list of phases has no other structure of this formula, so none was compared.", "In our tests on oxides, the gap in r²SCAN with a U missed measured ones by 0.5 eV on average, and was about as often too wide as too narrow.", "r²SCAN+U can choose the wrong magnetic order, or give one to a crystal that really has none."], "values": {"formation_energy_eV_per_atom": -1.854, "energy_above_hull_meV_per_atom": 0, "band_gap_eV": 2.95, "gap_is_direct": true, "least_direct_gap_eV": 2.95, "density_g_per_cm3": 3.49, "volume_Å3_per_atom": 16.57, "magnetic_order": "antiferromagnetic", "kind_of_order_is_decided_in_this_method": true, "net_moment_μB_per_formula_unit": 0.0, "dimensions_of_bonding": 3, "is_polar": false, "nearest_neighbours_Å": {"Mo–O": 1.76, "Fe–O": 1.97}, "neighbours": {"Fe": "6 O at 1.97 to 2.03 Å [FeO₆ octahedron]", "Mo1 and Mo2": "4 O at 1.76 to 1.77 Å [MoO₄ tetrahedron]", "O1, O2, O3, O4, O5 and O6": "1 Mo at 1.76 to 1.77 Å and 1 Fe at 1.97 to 2.03 Å (Mo–O–Fe 138 to 179°)"}, "shortest_distances_of_other_pairs_Å": {"Fe–Mo": 3.52}, "lowest_mixture_of_other_formulas": [{"formula": "MoO3", "space_group": "P2_1/c", "share_of_atoms": 0.706, "formation_energy_eV_per_atom": -1.901, "structure_is_from": "the Materials Project"}, {"formula": "Fe2O3", "space_group": "R-3c", "share_of_atoms": 0.294, "formation_energy_eV_per_atom": -1.703, "structure_is_from": "the Materials Project"}], "energy_above_that_mixture_meV_per_atom": -12}, "measured": ["Measured on Fe2(MoO4)3 (P21/c): formation enthalpy -1.79 eV/atom (298 K).", "Measured on Fe2(MoO4)3 (P21/c): formation enthalpy -702 kcal/mol, or -1.79 eV/atom (298 K).", "Measured on Fe2(MoO4)3 (P21/c): formation enthalpy -702 kcal/mol (298 K)."], "structure": {"cell": {"a": 12.863, "b": 9.324, "c": 9.394}, "sites": [["Fe", "8d", 0.1198, 0.2508, 0.0364], ["Mo", "4c", 0, 0.5227, 0.25], ["Mo", "8d", 0.1457, 0.0992, 0.3776], ["O", "8d", 0.0239, 0.1747, 0.418], ["O", "8d", 0.0568, 0.37, 0.8832], ["O", "8d", 0.0967, 0.4118, 0.175], ["O", "8d", 0.1405, 0.0881, 0.9031], ["O", "8d", 0.1754, 0.133, 0.1971], ["O", "8d", 0.2409, 0.1751, 0.4897]], "relaxed_in": "r²SCAN+U (U = 2.5 eV on Fe and 2.7 eV on Mo)", "before_relaxation": {"source": "a calculated one from the Materials Project", "space_group": "Pbcn", "cell": {"a": 13.183, "b": 9.463, "c": 9.548}, "sites": [["Fe", "8d", 0.119, 0.25, 0.0341], ["Mo", "4c", 0, 0.5267, 0.25], ["Mo", "8d", 0.1447, 0.1052, 0.3837], ["O", "8d", 0.0247, 0.1794, 0.4296], ["O", "8d", 0.0662, 0.3646, 0.8731], ["O", "8d", 0.0905, 0.4167, 0.1618], ["O", "8d", 0.1416, 0.0826, 0.9091], ["O", "8d", 0.1687, 0.1402, 0.2019], ["O", "8d", 0.2411, 0.1822, 0.4924]]}}, "notes_on_the_results": {"notes": ["Through its 6 O, Fe shares corners with 6 Mo. Through its 4 O, each Mo shares corners with 4 Fe.", "The MoO₃ in the mixture lies 29 meV per atom below a measured form, which is in space group Pnma (COD 9014987).", "The relaxed crystal is itself among the listed phases, one from the Materials Project, and the Materials Project or the COD lists a sample in its space group.", "Occupations of the d shells' natural orbitals, out of 1 for each spin, with U = 2.5 eV on Fe and 2.7 eV on Mo: Fe, majority 0.99 × 3, 0.98 × 2 and minority 0.23, 0.22, 0.09 × 3; Mo1, 0.40 × 3, 0.38, 0.37 in both spins; Mo2, 0.40 × 3, 0.38 × 2 in both spins.", "The band gap is direct, at a point near k = (0.49, 0.5, 0.37). The valence bands are as high at a point near k = (0.43, 0.3, 0), to within 0.01 eV. Here k is in the reciprocal axes of the conventional cell."]}, "run_times": {"relaxation_and_ground_state": ["The learned potential PET-OMat, first guess at the structure, which DFT may not use (68 atoms): 9 s on 4 vCPUs (Intel Xeon).", "r²SCAN+U single point, 26 runs (68 atoms, 8 k-points): from 38 s to 3.9 min (both of those: spin-polarised, light settings) on 4 vCPUs, summing to 39 min.", "r²SCAN+U single point, 6 runs (68 atoms, spin-polarised): from 24 s to 45 s (both of those: 8 k-points, light settings) on 16 vCPUs, summing to 3.5 min.", "r²SCAN+U single point, 4 runs (spin-polarised): from 4 s (68 atoms, 8 k-points, light settings) to 7 s (68 atoms, 36 k-points) on one H100 GPU, summing to 20 s.", "r²SCAN+U relaxation (68 atoms, 8 k-points, spin-polarised, 7 steps): 98 s on 16 vCPUs (Intel Xeon).", "r²SCAN+U single point with band energies (68 atoms, 36 k-points, bands at 61 k-points, spin-polarised): 7 s on one H100 GPU.", "r²SCAN+U single point with band energies, 2 runs (68 atoms, 36 k-points, spin-polarised): 97 s (bands at 36 k-points) and 5.3 min (bands at 49 k-points) on 16 vCPUs.", "Together these used 5.8 vCPU-hours and 27 s of an H100."]}}